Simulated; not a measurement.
{"formula": "Y2PtZn3", "space_group": "Pmm2", "property": "plasma frequency and Fermi velocity", "method": {"name": "r²SCAN", "program": "The DFT code and BoltzTraP2 26.3.1", "known_error": "In our tests on 28 metals, its plasma frequencies missed the measured ones by 13% in the median and were mostly too high, most of all in the magnets Fe and FeSn, at 1.7 and 2.6 times the measured."}, "notes": ["BoltzTraP2 interpolated the bands from 750 irreducible k-points. The sums over the Fermi surface are at 300 K, without spin–orbit coupling. The plasma frequency is Drude's, unscreened. All electrons are taken to have one mean free path λ, which isn't calculated. Correlations that make electrons heavier are left out."], "structure": {"cell": {"a": 3.6, "b": 4.385, "c": 7.596}, "sites": [["Y", "1a", 0, 0, 0], ["Y", "1b", 0, 0.5, 0.4652], ["Pt", "1c", 0.5, 0, 0.3171], ["Zn", "1c", 0.5, 0, 0.657], ["Zn", "1d", 0.5, 0.5, 0.1393], ["Zn", "1d", 0.5, 0.5, 0.8111]], "relaxed_in": "r²SCAN", "starting_structure": "a calculated one from the Alexandria database"}, "values": {"plasma_frequency_eV": 4.45, "rms_fermi_velocity_1e5_m_per_s": 5.26, "resistivity_times_mean_free_path_1e-16_ohm_m2": 13.7, "lowest_plasma_frequency_eV": 4.08, "highest_plasma_frequency_eV": 5.0, "resistivity_times_mean_free_path_along_best_axis_1e-16_ohm_m2": 10.9, "resistivity_times_mean_free_path_along_worst_axis_1e-16_ohm_m2": 16.6}, "ground_state": {"method": "r²SCAN", "program": "dft", "energy_above_hull_meV_per_atom": 36, "magnetic_order": "none"}, "notes_on_the_results": {"notes": ["The plasma frequency is 5.00 eV along a, 4.22 along b and 4.08 along c, with a root mean square of 4.45. On their own k-mesh, these sums have 0.55 states per eV and atom at the Fermi level.", "The resistivity times λ is 10.9 × 10⁻¹⁶ Ω m² along a, 14.8 along b and 16.6 along c, with a harmonic mean of 13.7."]}, "run_times": {"this_property": ["r²SCAN single point with band energies (6 atoms, 378 k-points, bands at 120 k-points): 19 s on 4 vCPUs (AMD EPYC).", "r²SCAN single point with band energies, 4 runs (6 atoms, 378 k-points): from 9 s (bands at 294 k-points) to 14 s (bands at 750 k-points) on 16 vCPUs (AMD EPYC), summing to 47 s.", "BoltzTraP2, band interpolation and Boltzmann transport, 3 runs (6 atoms, 7 bands): from 8 s (294 irreducible k-points) to 10 s (750 irreducible k-points) on 4 vCPUs (AMD EPYC), summing to 27 s.", "Together these used 16 vCPU-minutes."]}}